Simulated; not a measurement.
{"formula": "Sr11CaSb9", "space_group": "Iba2", "property": "electric field gradients and quadrupole couplings", "method": {"name": "r²SCAN+rVV10", "program": "dft", "known_error": "In our tests on 74 crystals, 83 quadrupole couplings of various elements lay typically 10% from the measured ones, and within 25% four times in five, though small ones can be far off."}, "notes": ["The gradients are for atoms at rest. Vzz is the tensor's principal value of largest size. A coupling is the size of eQVzz/h, for the isotope's tabulated quadrupole moment Q (Stone, IAEA, INDC(NDS)-0833, 2021). A site's number counts its element's sites in the structure's order.", "Spin–orbit coupling is left out, which can move the gradients at and beside Sb. In our tests it moved some heavy elements' by next to nothing, and Bi's in Bi₂Se₃ by over half."], "caution": "Some of these results are doubtful; see the notes after them.", "structure": {"cell": {"a": 12.53, "b": 13.341, "c": 17.479}, "sites": [["Sr", "4a", 0, 0, 0], ["Sr", "8c", 0.0784, 0.2782, 0.0028], ["Sr", "8c", 0.0861, 0.2767, 0.6853], ["Sr", "8c", 0.1681, 0.1833, 0.3439], ["Sr", "8c", 0.1835, 0.4434, 0.4741], ["Sr", "8c", 0.1853, 0.4422, 0.2141], ["Ca", "4a", 0, 0, 0.2292], ["Sb", "4b", 0, 0.5, 0.095], ["Sb", "8c", 0.0324, 0.3969, 0.8431], ["Sb", "8c", 0.1308, 0.1216, 0.8477], ["Sb", "8c", 0.1579, 0.1492, 0.155], ["Sb", "8c", 0.1719, 0.1697, 0.5294]], "relaxed_in": "r²SCAN+rVV10", "starting_structure": "a guess, made by putting other elements into another crystal's structure, and relaxing or resizing it with learned potentials"}, "values": {"sites": {"Sr1": {"Vzz_1e21_V_per_m2": -7.54, "asymmetry": 0.32, "isotope": "87Sr", "quadrupole_coupling_size_MHz": 55.6, "highest_NQR_line_MHz": 9.19}, "Sr2": {"Vzz_1e21_V_per_m2": 3.24, "asymmetry": 0.86, "isotope": "87Sr", "quadrupole_coupling_size_MHz": 23.9, "highest_NQR_line_MHz": 3.73}, "Sr3": {"Vzz_1e21_V_per_m2": -4.68, "asymmetry": 0.63, "isotope": "87Sr", "quadrupole_coupling_size_MHz": 34.5, "highest_NQR_line_MHz": 5.56}, "Sr4": {"Vzz_1e21_V_per_m2": -6.84, "asymmetry": 0.33, "isotope": "87Sr", "quadrupole_coupling_size_MHz": 50.5, "highest_NQR_line_MHz": 8.34}, "Sr5": {"Vzz_1e21_V_per_m2": -6.66, "asymmetry": 0.2, "isotope": "87Sr", "quadrupole_coupling_size_MHz": 49.1, "highest_NQR_line_MHz": 8.16}, "Sr6": {"Vzz_1e21_V_per_m2": -6.52, "asymmetry": 0.46, "isotope": "87Sr", "quadrupole_coupling_size_MHz": 48.1, "highest_NQR_line_MHz": 7.87}, "Ca": {"Vzz_1e21_V_per_m2": -1.98, "asymmetry": 0.14, "isotope": "43Ca", "quadrupole_coupling_size_MHz": 1.96, "highest_NQR_line_MHz": 0.419}, "Sb1": {"Vzz_1e21_V_per_m2": 9.88, "asymmetry": 0.27, "Vzz_axis": "along b", "isotope": "121Sb", "quadrupole_coupling_size_MHz": 130, "highest_NQR_line_MHz": 38.4}, "Sb2": {"Vzz_1e21_V_per_m2": 35.6, "asymmetry": 0.58, "Vzz_axis": "towards a neighbouring Sb", "isotope": "121Sb", "quadrupole_coupling_size_MHz": 468, "highest_NQR_line_MHz": 133}, "Sb3": {"Vzz_1e21_V_per_m2": 7.5, "asymmetry": 0.94, "Vzz_axis": "at 78° to its shortest bond (to Ca)", "isotope": "121Sb", "quadrupole_coupling_size_MHz": 98.5, "highest_NQR_line_MHz": 26.3}, "Sb4": {"Vzz_1e21_V_per_m2": -6.76, "asymmetry": 0.57, "Vzz_axis": "at 87° to its shortest bond (to Ca)", "isotope": "121Sb", "quadrupole_coupling_size_MHz": 88.8, "highest_NQR_line_MHz": 25.2}, "Sb5": {"Vzz_1e21_V_per_m2": -9.97, "asymmetry": 0.38, "Vzz_axis": "at 71° to its shortest bond (to Sr)", "isotope": "121Sb", "quadrupole_coupling_size_MHz": 131, "highest_NQR_line_MHz": 38.2}}}, "ground_state": {"method": "r²SCAN+rVV10", "program": "dft", "energy_above_hull_meV_per_atom": 13, "magnetic_order": "none"}, "notes_on_the_results": {"notes": ["By Löwdin's projections, Sb1's p orbital along the axis of Vzz holds 1.31 electrons, and the two across it 1.36 each on average; Sb2's p orbital along the axis of Vzz holds 0.96 electrons, and the two across it 1.39 each on average; Sb5's p orbital along the axis of Vzz holds 1.37 electrons, and the two across it 1.28 each on average. These counts move charge from anions to cations, so they compare only between sites with like neighbours, and to about 0.03 electron. In our tests such counts followed large changes of a gradient, but not always those of about 10%.", "At Sr1, Sr2, Sr3, Sr4, Sr5, Sr6 and Ca, a coarser mesh of k-points may change the gradient by up to a quarter, or by 0.04 × 10²¹ V/m² where it is small.", "Where the asymmetry is near 1, Vzz's sign and axis say little.", "The remaining notes are on the crystal's structure and ground state.", "The ground state's Fermi level lies about 0.3 eV below a gap of about 1.1 eV, with 2 holes between them for every 42 atoms."]}, "run_times": {"this_property": ["r²SCAN+rVV10 single point with electric field gradients, 2 runs (42 atoms): 76 s (72 k-points) and 86 s (45 k-points) on 16 vCPUs.", "r²SCAN+rVV10 single point (42 atoms, 72 k-points): 99 s on 16 vCPUs (AMD EPYC).", "Together these used 70 vCPU-minutes."]}}